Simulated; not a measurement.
{"formula": "Y3Mg3PdCuZn", "space_group": "P-6", "property": "Bader charges", "method": {"name": "r²SCAN, with Bader's analysis of the density", "program": "our DFT code", "known_error": "In our tests on over 100 crystals, our DFT code's and VASP's mean charges of an element differed by 0.01 e in the median, and by about 0.3 e at most, in perchlorates, where our DFT code's match a calculation with all the electrons."}, "notes": ["A Bader charge is not an oxidation state: in a salt it's usually smaller, and in an alloy it also counts how the atoms share the space.", "Our own script averages the atoms' charges, and gives any maximum of the density on a bond between two like atoms of a non-metal or metalloid to those atoms.", "Electrons between the atoms, as in an electride, count as an atom's unless the density has a maximum there."], "structure": {"cell": {"a": 7.545, "c": 3.997}, "sites": [["Y", "3j", 0.3233, 0.0741, 0], ["Mg", "3k", 0.0914, 0.6632, 0.5], ["Pd", "1b", 0, 0, 0.5], ["Cu", "1c", "1/3", "2/3", 0], ["Zn", "1f", "2/3", "1/3", 0.5]], "relaxed_in": "r²SCAN", "starting_structure": "a calculated one from the Open Quantum Materials Database"}, "values": {"mean_charges_e": {"Y": 1.52, "Mg": 1.25, "Pd": -2.84, "Cu": -3.07, "Zn": -2.39}, "mean_basin_volumes_Å3": {"Y": 18.1, "Mg": 9.1, "Pd": 38.5, "Cu": 40.0, "Zn": 36.9}}, "ground_state": {"method": "r²SCAN", "program": "our DFT code", "energy_above_hull_meV_per_atom": 3, "magnetic_order": "none"}, "run_times": {"this_property": ["Our DFT code, r²SCAN single point with Bader charges (9 atoms, 637 k-points): 41 s on 4 vCPUs (AMD EPYC)."]}}